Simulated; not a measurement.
{"formula": "Na7Co2O6", "space_group": "C2/c", "property": "relaxed structure and ground state", "method": {"name": "MS2", "program": "VASP 6.6.1", "in_general": "The crystal is relaxed with density functional theory in VASP, a plane-wave PAW code, using MS2, a meta-GGA functional, with spin. DFT starts from a learned potential's guess (PET-MAD or PET-OMat) where that lies near the starting structure, and from the starting structure too where the guess goes far. A few collinear magnetic orders are tried wherever a moment survives, and the relaxation keeps the starting symmetry unless such an order lowers it. All this is at 0 K, for perfectly ordered crystals, without zero-point energy, spin–orbit coupling, a Hubbard U or long-range dispersion forces. VASP gives the energies, forces and stresses, and our own optimiser moves the atoms and the cell, with the stress corrected for the finite cutoff. In our tests, runs on one structure settled in states up to 0.17 eV per atom apart, and volumes were up to 8% too small.", "caveats": ["The ground state's runs didn't search the filling of the open d or f shell, so a state of lower energy, perhaps with a gap, may have been missed.", "In our tests on magnetic metals, MS2's runs in VASP on one structure settled in states up to 0.17 eV per atom apart."]}, "structure": {"cell": {"a": 14.534, "b": 5.707, "c": 10.509, "beta": 105.16}, "sites": [["Na", "4e", 0, 0.0704, 0.25], ["Na", "8f", 0.0597, 0.3645, 0.6502], ["Na", "8f", 0.1685, 0.4064, 0.406], ["Na", "8f", 0.2243, 0.0381, 0.8058], ["Co", "8f", 0.1243, 0.1147, 0.0384], ["O", "8f", 0.0953, 0.2326, 0.8743], ["O", "8f", 0.1218, 0.2696, 0.1893], ["O", "8f", 0.1747, 0.1745, 0.5839]], "relaxed_in": "MS2", "starting_structure": "a measured one from the Crystallography Open Database", "before_relaxation": {"space_group": "C2/c", "cell": {"a": 14.603, "b": 5.813, "c": 10.586, "beta": 104.97}, "sites": [["Na", "4e", 0, 0.0718, 0.25], ["Na", "8f", 0.0603, 0.3633, 0.6507], ["Na", "8f", 0.167, 0.4054, 0.4053], ["Na", "8f", 0.2239, 0.0334, 0.806], ["Co", "8f", 0.1238, 0.1159, 0.039], ["O", "8f", 0.0958, 0.2322, 0.8764], ["O", "8f", 0.1205, 0.2742, 0.1872], ["O", "8f", 0.1733, 0.1696, 0.5803]]}}, "values": {"volume_Å3_per_atom": 14.02, "density_g_per_cm3": 2.96, "formation_energy_eV_per_atom": -1.284, "band_gap_eV": 0.0, "magnetic_order": "antiferromagnetic", "net_spin_moment_μB_per_formula_unit": 0.0, "largest_atomic_spin_moment_μB": 2.43}, "measured": ["Measured at an unlisted temperature: a = 14.603 Å, b = 5.813 Å, c = 10.586 Å and β = 104.97° (Sofin et al., Solid State Sciences 6, 1163, 2004; COD 1534980). The relaxed volume is 3.1% smaller. In the measured cell, the relaxed fractional coordinates put every atom within 0.05 Å of its measured place."], "notes_on_the_results": {"notes": ["Relaxed Na₇Co₂O₆: space group C2/c, 30 atoms in the primitive cell, 14.02 Å³ per atom, 2.96 g/cm³", "Neighbours: Na1 has 4 O (2 at 2.33 and 2 at 2.38 Å) [NaO₄, with angles of 87, 97, 122 and 125°]. Na2 and Na3 have 4 O at 2.25 to 2.40 Å [NaO₄, with angles of 88 to 130°]. Na4 has 5 O at 2.38 to 2.63 Å [distorted NaO₅ square pyramid]. Co has 3 O (1 at 1.80 and 2 at 1.82 Å) [CoO₃ trigonal plane]. O1, O2 and O3 have 1 Co at 1.80 to 1.82 Å and 5 Na at 2.25 to 2.63 Å. The shortest Na–Na distance is 2.91 Å, Na–Co 2.94 Å and Co–Co 3.73 Å.", "Formation energy: −1.284 eV per atom, from bcc Na (space group Im-3m), ferromagnetic fcc Co (space group Fm-3m, not its usual form) and O₂ molecules.", "Magnetism: undecided, since the lowest states are too close to rank with confidence. One has a net moment of 7.0 μB per formula unit, and the results here are for another, which is antiferromagnetic, with no net moment. Spins are opposed in all of the Co–Co pairs at 3.73 Å and in all at 4.24 Å. The spins form alternating (010) layers, 1.3 to 1.5 Å apart. The moments within atomic spheres, whose radii are about 0.4 of each atom's shortest bond and so grow with it, are Co ±2.43, O1 ±0.22, O2 ±0.24, O3 ±0.25 μB.", "This is the lowest state found from ten collinear starts. On the structure relaxed from parallel spins, rougher runs with fewer k-points give the states these energies in meV per Co, by the share of Co–Co pairs that are opposed: all at 3.73 Å, none at 4.24 Å and none at 5.42 Å, −4.7; this order (all at 3.73 Å, all at 4.24 Å and all at 5.42 Å), −3.8; none at 3.73 Å, all at 4.24 Å and all at 5.42 Å, −3.1; parallel, 0. With the full k-points, and relaxed only where that promised a gain, this state lies 3.8 meV per Co below parallel spins. Relaxing this order promised next to no gain, so its structure is the one to which the parallel start relaxed. The order that is lowest in the list ends 1.6 meV per Co above this one. The list leaves out further states, from +2.5 up.", "Band gap (MS2): none, or under 0.05 eV. Its Fermi level lies less than 0.1 eV above a gap of about 0.6 eV, with 2 electrons between them for every 30 atoms, and less than 0.1 eV below a gap of about 1.0 eV, with 2 holes between them for every 30 atoms. The density of states at the Fermi level, averaged over about 0.1 eV, is 0.62 per eV per atom."]}, "run_times": {"this_calculation": ["The learned potential PET-OMat, first guess at the structure, which DFT may not use (30 atoms): 11 s on 4 vCPUs (AMD EPYC).", "VASP, MS2 single point, 13 runs: from 11 min (30 atoms, 60 k-points, light settings) to 1.8 h (60 atoms, 30 k-points, spin-polarised, light settings) on 16 vCPUs, summing to 10 h.", "VASP, MS2 single point (60 atoms, 60 k-points, spin-polarised): 1.7 h on 32 vCPUs (AMD EPYC).", "The learned potential PET-OMat, finite-difference Hessian to precondition DFT's relaxation (30 atoms): 14 s on 4 vCPUs (AMD EPYC).", "VASP, MS2 relaxation (30 atoms, 50 k-points, spin-polarised, 5 steps): 94 min on 32 vCPUs (AMD EPYC).", "VASP, MS2 single point with band energies (30 atoms, 120 k-points, bands at 87 k-points, spin-polarised): 82 min on 32 vCPUs (AMD EPYC).", "Together these used 315 vCPU-hours."]}}